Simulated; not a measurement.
{"formula": "Sr(SH)Cl", "space_group": "C2/m", "property": "spin–orbit splittings at the band edges", "method": {"name": "r²SCAN with spin–orbit coupling", "program": "dft", "known_error": "In our tests on 11 semiconductors with no atom heavier than tellurium, r²SCAN's split-off energies were typically 5% under the measured ones (in Carrier and Wei, arXiv:cond-mat/0403409), while its gaps are usually too narrow, and its spin splittings have had only one test against measurement (Sakano et al., arXiv:1205.3005)."}, "notes": ["The bands, and so the gap, were made self-consistent with spin–orbit coupling, with no atom moved.", "The crystal has an inversion, which with time reversal keeps every level twofold, so no band's spins are split.", "Coordinates of k are in the reciprocal axes of the conventional cell.", "The remaining notes are on the crystal's structure and ground state.", "The gap in r²SCAN+rVV10 is typically 20 to 30% too narrow, by our tests."], "structure": {"cell": {"a": 11.833, "b": 4.501, "c": 7.897, "beta": 103.2}, "sites": [["Sr", "4i", 0.2279, 0, 0.2342], ["H", "4i", 0.4842, 0, 0.6386], ["S", "4i", 0.3681, 0, 0.6029], ["Cl", "4i", 0.1334, 0, 0.8614]], "relaxed_in": "r²SCAN+rVV10", "starting_structure": "a calculated one, made by putting other elements into a structure from the Materials Project or the Crystallography Open Database and relaxing it with the learned potential PET-OMat"}, "values": {"r²SCAN_gap_without_the_coupling_eV": 4.42, "r²SCAN_gap_with_the_coupling_eV": 4.42, "valence_top_at": "zone-boundary point k = (1, 0, 0)", "conduction_bottom_at": "zone-boundary point k = (0.5, 0.5, −0.5)", "valence_spin_splitting_meV": 0, "valence_spin_splitting_coefficient_α_eV_Å": 0, "conduction_spin_splitting_meV": 0, "conduction_spin_splitting_coefficient_α_eV_Å": 0}, "ground_state": {"method": "r²SCAN+rVV10", "program": "dft", "energy_above_hull_meV_per_atom": 72, "magnetic_order": "none"}, "notes_on_the_results": {"notes": ["Without the coupling, neither edge is a threefold level that lies clear of the other bands, so no split-off energy is given."]}, "run_times": {"this_property": ["r²SCAN single point, 2 runs (8 atoms): 8 s (50 k-points) and 12 s (192 k-points) on 4 vCPUs (Intel Xeon).", "r²SCAN single point with band energies, 2 runs (8 atoms, 50 k-points): 9 s (bands at 19 k-points) and 17 s (bands at 86 k-points) on 4 vCPUs (Intel Xeon).", "r²SCAN+SOC single point with band energies (8 atoms, 50 k-points, with a search for the band edges over many further k-points): 10 s on 16 vCPUs (Intel Xeon).", "Together these used 5.7 vCPU-minutes."]}}